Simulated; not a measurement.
{"formula": "RbKEu2As2", "space_group": "P4mm", "property": "magnetic ground state among collinear orders", "method": {"name": "r²SCAN+rVV10", "program": "dft", "known_error": "On compounds whose moments are Eu's in our tests, it told rightly whether a magnet has a net moment or is an antiferromagnet in 40 of 65, gave a net moment to 25 of the 51 antiferromagnets, and gave moments to all 6 that have no magnetic order. Its competing phases and elements may have used any of our builds. Put on one zero, their energies agreed within 0.13 meV per atom in nine of ten, but about one magnetic run in fifty ended in another state."}, "notes": ["The moments are spins alone, and a site's is that within a sphere whose radius is about 0.4 of its atom's shortest bond.", "A label such as As1 counts that element's sites, in the structure's order.", "r²SCAN can make the volume of a compound of divalent Eu 5% too small.", "r²SCAN puts europium's filled 4f states too high, so the real gap may be much wider than r²SCAN's."], "caution": "Some of these results are doubtful; see the notes after them.", "values": {"magnetic_order": "ferromagnetic", "kind_of_order_is_decided_in_this_method": true, "net_moment_μB_per_formula_unit": 14.0, "magnetisation_T": 0.75, "site_moments_μB": {"Eu": 6.85, "As1": -0.08, "As2": -0.08}, "list_of_orders": [{"order": "parallel spins", "energy_meV_per_magnetic_atom": 0}, {"order": "spins opposed in none of the Eu–Eu pairs at 3.69 Å, none at 5.22 Å and all at 7.92 Å", "energy_meV_per_magnetic_atom": 1.0}, {"order": "spins opposed in 1/4 of the Eu–Eu pairs at 3.69 Å, half at 5.22 Å and none at 7.92 Å", "energy_meV_per_magnetic_atom": 5.6}, {"order": "spins opposed in half of the Eu–Eu pairs at 3.69 Å, all at 5.22 Å and all at 7.92 Å", "energy_meV_per_magnetic_atom": 8.9}, {"order": "spins opposed in all of the Eu–Eu pairs at 3.69 Å, none at 5.22 Å and all at 7.92 Å", "energy_meV_per_magnetic_atom": 26}]}, "structure": {"cell": {"a": 5.223, "c": 7.923}, "sites": [["Rb", "1a", 0, 0, 0], ["K", "1b", 0.5, 0.5, 0.2403], ["Eu", "2c", 0.5, 0, 0.6219], ["As", "1a", 0, 0, 0.4269], ["As", "1b", 0.5, 0.5, 0.8207]], "relaxed_in": "r²SCAN+rVV10", "starting_structure": "a calculated one from the Open Quantum Materials Database"}, "ground_state": {"method": "r²SCAN+rVV10", "program": "dft", "energy_above_hull_meV_per_atom": 71}, "notes_on_the_results": {"notes": ["By their coarse meshes of k-points, the list's energies can be several meV off.", "This is the lowest state found from nine collinear starts. The list's distances and energies, per Eu, are from rougher runs with fewer k-points, on the structure relaxed from parallel spins. With the full k-points, and relaxed only where that promised a gain, the best other state lies 1.2 meV per Eu higher. The list leaves out further states, from +9.0 up."]}}